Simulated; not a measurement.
{"formula": "CuRuI6", "space_group": "C2/m", "property": "electric field gradients and quadrupole couplings", "method": {"name": "r²SCAN+U+rVV10 (U = 3 eV on Cu)", "program": "dft", "known_error": "In our tests on 74 crystals, none a known magnet or with a U, 83 quadrupole couplings lay typically 10% from the measured ones, but small ones can be far off, and in four salts with nearly degenerate d orbitals Fe's Mössbauer splittings were mostly 1.6 to 3 times too large."}, "notes": ["The gradients are for atoms at rest. Vzz is the tensor's principal value of largest size. A coupling is the size of eQVzz/h, for the isotope's tabulated quadrupole moment Q (Stone, IAEA, INDC(NDS)-0833, 2021). A site's number counts its element's sites in the structure's order.", "Spin–orbit coupling is left out, which can move the gradients at and beside I. In our tests it moved some heavy elements' by next to nothing, and Bi's in Bi₂Se₃ by over half.", "The gradients are those of the magnetic state, whose order, uneven filling of the orbitals or slight distortion can give a site a gradient or an asymmetry that the structure's symmetry forbids. Where it makes a site's atoms differ, the largest is given. An NQR line leaves out the hyperfine field of that order, which would split it.", "The remaining notes are on the crystal's structure and ground state.", "The magnetic orders were compared without spin–orbit coupling, which is strong on Ru, and can change which is lowest.", "r²SCAN+U+rVV10 can choose the wrong magnetic order, or give one to a crystal that really has none."], "caution": "The crystal's structure or ground state is in some doubt; see the notes after the results.", "structure": {"cell": {"a": 6.912, "b": 11.74, "c": 6.366, "beta": 93.98}, "sites": [["Cu", "2a", 0, 0, 0], ["Ru", "2c", 0, 0, 0.5], ["I", "4i", 0.3176, 0, 0.7698], ["I", "8j", 0.162, 0.1625, 0.2713]], "relaxed_in": "r²SCAN+U+rVV10 (U = 3 eV on Cu)", "starting_structure": "a calculated one from the Alexandria database"}, "values": {"sites": {"Cu": {"Vzz_1e21_V_per_m2": 2.19, "asymmetry": 0.71, "Vzz_axis": "at 67° to its shortest bond (to I)", "isotope": "63Cu", "quadrupole_coupling_size_MHz": 11.7, "highest_NQR_line_MHz": 6.3}, "Ru": {"Vzz_1e21_V_per_m2": 4.51, "asymmetry": 0.17, "isotope": "101Ru", "quadrupole_coupling_size_MHz": 50.2, "highest_NQR_line_MHz": 15.0}, "I1": {"Vzz_1e21_V_per_m2": -48.4, "asymmetry": 0.68, "isotope": "127I", "quadrupole_coupling_size_MHz": 805, "highest_NQR_line_MHz": 225}, "I2": {"Vzz_1e21_V_per_m2": -51.0, "asymmetry": 0.46, "isotope": "127I", "quadrupole_coupling_size_MHz": 849, "highest_NQR_line_MHz": 245}}}, "ground_state": {"method": "r²SCAN+U+rVV10", "program": "dft", "energy_above_hull_meV_per_atom": 85, "magnetic_order": "antiferromagnetic"}, "notes_on_the_results": {"notes": ["By Löwdin's projections, Cu's d orbitals hold 9.78 electrons, and dxy + dx²−y² − (dxz + dyz)/2 − dz² is +0.02, with z along the axis of Vzz. These counts move charge from anions to cations, so they compare only between sites with like neighbours, and to about 0.03 electron. A positive imbalance makes Vzz more positive, but uneven p orbitals, which aren't counted, often outweigh it.", "At Ru, I1 and I2, a coarser mesh of k-points may change the gradient by up to a quarter, or by 0.04 × 10²¹ V/m² where it is small.", "The remaining notes are on the crystal's structure and ground state.", "The crystal's relaxation moved far from the starting structure.", "The crystal comes out as a metal with its U, which suits insulators: a U favours moments, and an order of charges or orbitals that would open a gap can be missed."]}, "run_times": {"this_property": ["r²SCAN+U+rVV10 single point with electric field gradients, 2 runs (16 atoms, spin-polarised): 2.3 min (168 k-points) and 3.5 min (360 k-points) on 16 vCPUs (Intel Xeon).", "r²SCAN+U+rVV10 single point (16 atoms, 180 k-points, spin-polarised): 2.1 min on 16 vCPUs (Intel Xeon).", "Together these used 2.1 vCPU-hours."]}}